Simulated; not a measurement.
{"formula": "CdZnTe2", "space_group": "Cm", "property": "point defect", "of": {"defect": "Li on Zn's site", "site": ["Zn", "2a", 0.4921, 0, 0.4873]}, "method": {"name": "r²SCAN+rVV10 supercell at one k-point, searched from several starting structures in PBEsol, corrected for its size, and set against HSE06's band edges", "program": "VASP 6.6.1, with our DFT code for the band edges and the permittivity, and pydefect 0.10.1 for the correction", "known_error": "Twenty-four acceptors' levels were 0.26 eV from measured ones on average, and mostly too deep; formation energies were 0.5 eV off for Schottky and Frenkel pairs, nearly all in halides, and a like calculation of neutral oxygen vacancies was 0.8 eV off."}, "notes": ["Only the nearest neighbours are listed, so longer bonds may be left out.", "The remaining notes are on the crystal's structure and ground state.", "The gap in r²SCAN+rVV10 is typically 20 to 30% too narrow, by our tests.", "With spin–orbit coupling a gap in r²SCAN+rVV10 is usually too narrow, so it needn't be nearer the real one than the gap without."], "caution": "Some of these results are doubtful; see the notes after them.", "values": {"host_band_gap_eV": 1.84, "stable_charges": [0, -1], "transition_levels": [{"charges": "0/-1", "above_valence_band_eV": 0.07, "below_conduction_band_eV": 1.77, "kind": "shallow acceptor"}], "formation_energy_with_fermi_level_at_valence_band_top_eV": {"0": 0.71, "-1": 0.77}, "formation_energy_with_fermi_level_in_mid_gap_eV": -0.15, "growth_for_these_energies": {"favours_the_defect": "most", "chemical_potentials_from_elements_at_0_K_eV": {"Li": -1.77, "Zn": -1.07}, "in_equilibrium_with": ["the phases into which the crystal would decompose, in its place", "elemental Te", "solid ZnTe from the Materials Project", "solid Li₂Te from the Materials Project"]}}, "structure": {"cell": {"a": 16.469, "b": 4.433, "c": 7.714, "beta": 117.39}, "sites": [["Cd", "2a", 0, 0, 0], ["Cd", "2a", 0.2414, 0, 0.9093], ["Zn", "2a", 0.4921, 0, 0.4873], ["Zn", "2a", 0.7496, 0, 0.4172], ["Te", "2a", 0.0501, 0, 0.6985], ["Te", "2a", 0.3097, 0, 0.3185], ["Te", "2a", 0.5676, 0, 0.248], ["Te", "2a", 0.8088, 0, 0.7966]], "relaxed_in": "r²SCAN+rVV10", "starting_structure": "a calculated one from the Alexandria database"}, "ground_state": {"method": "r²SCAN+rVV10", "program": "our DFT code", "energy_above_hull_meV_per_atom": 19, "magnetic_order": "none"}, "notes_on_the_results": {"notes": ["Charges from +1 to −1 were calculated, in a supercell of 48 atoms whose images lie 10.6 Å apart. There, at one mean-value k-point, away from Γ, VASP relaxed eight defect structures with PBEsol, and then, with r²SCAN+rVV10, the best at each charge that the defect held. A relaxation stops, often at its first step in the second functional, once it is predicted to gain under 4 meV more in the first or 8 meV in the second, and that gain is counted. One that runs out of steps may have up to 50 meV left. The size correction (after Kumagai and Oba) uses a static permittivity of 10.0 to 10.6 by axis. Of two sites it is on the one that is lowest at a charge of −1, by 0.01 eV in PBEsol. Its other charges were started only there, and on another site its levels may differ.", "Aligned by the mean electrostatic potential, HSE06's valence-band top lies 0.23 eV below r²SCAN+rVV10's, and its conduction-band bottom 0.21 eV above r²SCAN+rVV10's, whose gap is 1.40 eV with the supercell's settings. These values leave out spin–orbit coupling, which narrows the ground state's gap by 0.25 eV. Unless it is said below, a deep level stays put while those edges move, so its depth changes by that edge's shift.", "The level (0/−1) is shallow: no deeper state of its hole was found by a search that began in PBEsol, and a hydrogen-like model with a calculated band mass of 0.51 free-electron masses binds it by roughly 0.066 eV.", "At a charge of −1, it has 4 Te at 2.69 to 2.72 Å, where Zn had 4 Te at 2.66 Å.", "These energies put the crystal 19 meV per atom above its competing phases of other formulas, which is within the functional's error, so it is taken as level with them, which narrows the chemical potentials' range or fixes them.", "With the Fermi level at the valence-band top, the formation energy is 1.13 eV at a charge of +1. By these runs that charge is never stable, and in a larger cell the defect may not keep it.", "With the Fermi level less than 1.07 eV below the conduction-band bottom its energy is below zero, so it would form until it had pushed the Fermi level back.", "The remaining notes are on the crystal's structure and ground state.", "Another structure of this formula, one from the Materials Project in space group I-42d, lies 15 meV per atom below the crystal."]}, "run_times": {"this_property": ["Our DFT code, r²SCAN single point, 2 runs (8 atoms): 11 s (45 k-points) and 26 s (160 k-points) on 4 vCPUs (AMD EPYC).", "Our DFT code, r²SCAN single point with band energies, 2 runs (8 atoms, 45 k-points): 12 s (bands at 5 k-points) and 32 s (bands at 92 k-points) on 4 vCPUs (AMD EPYC).", "Our DFT code, HSE06 single point (8 atoms, 72 k-points): 2.5 min on 16 vCPUs (AMD EPYC).", "Our DFT code, r²SCAN single point with band energies (8 atoms, 80 k-points, bands at 4 k-points): 19 s on 4 vCPUs (AMD EPYC).", "Our DFT code, r²SCAN DFPT Γ-point phonons, permittivity and Born charges with their ground state (8 atoms, 96 k-points, 450-point k-mesh for the density and further k-points of its own for the field's response): 2.1 min on 16 vCPUs (AMD EPYC).", "pydefect, finite-size charge corrections, 9 runs: 3 s each on 4 vCPUs (AMD EPYC), summing to 27 s.", "Its runs, timed or not, include those on the perfect crystal, and any on an element, but not those behind its hull of competing phases."]}}